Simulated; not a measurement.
{"formula": "CoGa2O4", "space_group": "Imma", "property": "the electronic and static permittivities, Born charges and optical vibrations at Γ", "method": {"name": "the dielectric response, starting from the crystal as relaxed in r²SCANh", "program": "our DFT code", "run_in": "PBEsol+U", "as_run": ["Perturbation theory here doesn't take r²SCANh with spin, so the crystal was relaxed again in PBEsol+U, with a U of 3.32 eV on Co. Its cell is then 1.2% larger, and its gap on the k-mesh is 1.04 eV."], "in_general": "Perturbation theory gives the electronic permittivity and Born charges, without dispersion corrections. Where it can't take the ground state's functional, the crystal is relaxed in another. Harmonic vibrations give the ions' part. Against measurements, r²SCAN's electronic permittivity was typically 5% off (HSE06's 2%), at worst 31% high or 66% low, and the top frequency 3%. Across 120 crystals, r²SCAN's static permittivity was typically 4% off below 20, and 21% above. Our DFT code gives the electrons' response and force constants. A repeat uses VASP. Our own scripts take slopes where VASP gives only forces or Berry phases, impose symmetry and sum rules, find the modes, and apply Gonze and Lee's formulas.", "caveats": ["In our tests on other crystals, without a U, PBEsol's electronic permittivity was typically 10% above measurement, and more at narrow gaps.", "The real crystal is a cubic spinel with somewhat over half its Co on octahedral sites, mixed with Ga, and the rest on tetrahedral ones. This is an ordered model with all of it on octahedral sites, in Imma, whose a and b axes lie at 45° to the cube's."]}, "notes": ["Our DFT code calculated the response to a field and the vibrations at Γ by perturbation theory in PBEsol+U, for the relaxed crystal, in its magnetic order."], "values": {"electronic_permittivity": 4.69, "static_permittivity": 11.4, "refractive_index": 2.167, "birefringence": 0.032, "lowest_optical_vibration_at_Γ_in_cm⁻¹": 136, "highest_vibration_at_Γ_without_the_longitudinal_shift_in_cm⁻¹": 688, "highest_vibration_at_Γ_with_the_longitudinal_shift_in_cm⁻¹": 688}, "structure": {"cell": {"a": 5.765, "b": 5.909, "c": 8.334}, "sites": [["Co", "4c", 0.25, 0.25, 0.25], ["Ga", "4a", 0, 0, 0], ["Ga", "4e", 0, 0.25, 0.6344], ["O", "8h", 0, 0.0046, 0.235], ["O", "8i", 0.235, 0.25, 0.9979]], "relaxed_in": "r²SCANh", "starting_structure": "a calculated one from the Alexandria database"}, "notes_on_the_results": {"notes": ["Perturbation theory here doesn't take r²SCANh with spin, so the crystal was relaxed again in PBEsol+U, with a U of 3.32 eV on Co. Its cell is then 1.2% larger, and its gap on the k-mesh is 1.04 eV. In our tests on other crystals, without a U, PBEsol's electronic permittivity was typically 10% above measurement, and more at narrow gaps.", "Electronic permittivity ε∞, with the ions held: 4.65 along a, 4.78 along b and 4.64 along c, with a mean of 4.69. Well below the gap and above the vibrations, the mean gives a refractive index of 2.167, and the birefringence is 0.032.", "Born charges in e, as means over directions: Co +2.06 (principal values +1.79, +2.18 and +2.20), Ga1 +3.25, Ga2 +3.06, O1 −2.06 (principal values −2.53, −1.90 and −1.76), O2 −2.12 (principal values −2.66, −1.94 and −1.76).", "Static permittivity, with the ions free and the cell held: 12.3 along a, 11.5 along b and 10.4 along c, with a mean of 11.4. Of the 6.69 that the ions add to the mean, 1.49 comes from the vibration at 368 cm⁻¹ (kinetic energy 63% O and 33% Co), 1.42 from that at 380 cm⁻¹ (64% O and 35% Ga) and 1.23 from that at 390 cm⁻¹ (70% O, 19% Co and 11% Ga). The lowest vibration that adds 0.1 or more is at 145 cm⁻¹ (67% Ga and 25% Co), and adds 0.10. The polar vibrations' mean frequency, weighted by what each adds and taken over inverse squares, is 323 cm⁻¹. That leaves out those under 145 cm⁻¹, which together add only 0.10.", "Optical vibrations at Γ, without the longitudinal shift, run from 136 to 688 cm⁻¹, and number 39. The lowest one's kinetic energy is 67% Ga and 26% Co, and the highest one's 100% O. With the field that a long polar wave brings, the polar vibrations reach 685 cm⁻¹ at most, so the highest frequency is still the 688 of one that isn't polar."]}, "run_times": {"this_calculation": ["Our DFT code, PBEsol+U single point, 2 runs (28 atoms, 36 k-points, spin-polarised): 33 to 54 s each on 4 vCPUs.", "Our DFT code, PBEsol+U single point (28 atoms, 150 k-points, spin-polarised): 21 s on 16 vCPUs (AMD EPYC).", "Our DFT code, PBEsol+U search for the lowest filling of the orbitals (28 atoms, 8 k-points, spin-polarised, light settings): 88 s on 4 vCPUs (AMD EPYC).", "Our DFT code, PBEsol+U relaxation (28 atoms, 36 k-points, spin-polarised, 5 steps): 47 s on 16 vCPUs (AMD EPYC).", "Our DFT code, PBEsol+U single point with band energies, 2 runs (28 atoms, 150 k-points, spin-polarised): 24 s (bands at 4 k-points) and 26 s (bands at 72 k-points) on 16 vCPUs (AMD EPYC).", "Our DFT code, PBEsol+U DFPT Γ-point phonons, permittivity and Born charges with their ground state (28 atoms, 90 k-points, 360-point k-mesh for the field's response in a reduced basis, spin-polarised): 43 min on 16 vCPUs (AMD EPYC).", "Together these used 12 vCPU-hours."]}}